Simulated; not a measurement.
{"formula": "Y2MgCoO6", "space_group": "P2_1/c", "property": "magnetic ground state among collinear orders", "method": {"name": "r²SCAN+U (U = 2.3 eV on Co)", "program": "dft", "known_error": "On oxides and halides with a U in our tests, it told rightly whether a magnet has a net moment or is an antiferromagnet in 158 of 184, missed measured ordered moments by 0.3 μB on average, and gave an order to 10 of 11 that really have none. Its competing phases and elements may have used one too. Put on one zero, their energies agreed within 0.13 meV per atom in nine of ten, but about one magnetic run in fifty ended in another state."}, "notes": ["The moments are spins alone, and a site's is that within a sphere whose radius is about 0.4 of its atom's shortest bond.", "In our tests on oxides, the gap in r²SCAN with a U missed measured ones by 0.5 eV on average, and was about as often too wide as too narrow."], "caution": "Some of these results are doubtful; see the notes after them.", "values": {"magnetic_order": "antiferromagnetic", "kind_of_order_is_decided_in_this_method": true, "net_moment_μB_per_formula_unit": 0.0, "site_moments_μB": {"Co": [0.98, -0.98]}, "list_of_orders": [{"order": "the ground state's order (spins opposed in all of the Co–Co pairs at 5.22 Å, half at 5.32 Å, none at 5.49 Å and all at 7.47 Å)", "energy_meV_per_magnetic_atom": -1.0}, {"order": "spins opposed in all of the Co–Co pairs at 5.22 Å, half at 5.32 Å, all at 5.49 Å and all at 7.47 Å", "energy_meV_per_magnetic_atom": -0.9}, {"order": "spins opposed in all of the Co–Co pairs at 5.22 Å, half at 5.32 Å, all at 5.49 Å and none at 7.47 Å", "energy_meV_per_magnetic_atom": -0.9}, {"order": "spins opposed in all of the Co–Co pairs at 5.22 Å, half at 5.32 Å, none at 5.49 Å and none at 7.47 Å", "energy_meV_per_magnetic_atom": -0.7}, {"order": "parallel spins", "energy_meV_per_magnetic_atom": 0}]}, "structure": {"cell": {"a": 5.219, "b": 5.494, "c": 9.104, "beta": 124.88}, "sites": [["Y", "4e", 0.2659, 0.0667, 0.7488], ["Mg", "2a", 0, 0, 0], ["Co", "2d", 0.5, 0, 0.5], ["O", "4e", 0.1617, 0.0318, 0.2608], ["O", "4e", 0.2563, 0.6892, 0.0491], ["O", "4e", 0.3693, 0.2108, 0.054]], "relaxed_in": "r²SCAN+U (U = 2.3 eV on Co)", "starting_structure": "a calculated one from the Alexandria database"}, "ground_state": {"method": "r²SCAN+U", "program": "dft", "energy_above_hull_meV_per_atom": 16}, "notes_on_the_results": {"notes": ["By their coarse meshes of k-points, the list's energies can be several meV off.", "Spins are opposed in all of the Co–Co pairs at 5.22 Å and in half at 5.32 Å. The spins form alternating (1 0 −2) layers, 4.3 Å apart.", "This is the lowest state found from 16 collinear starts. The list's distances and energies, per Co, are from rougher runs with fewer k-points, on the structure relaxed from parallel spins. With the full k-points, and relaxed only where that promised a gain, this state lies 1.0 meV per Co below parallel spins. Relaxing this order promised next to no gain, so its structure is the one to which the parallel start relaxed. The list leaves out further states, from −0.6 up.", "The electrons with a U may settle in several states, and this is the lowest that a search found in this cell. A run that starts from free atoms' orbitals, with high parallel spins, ends instead in another insulating state with moments of 3.3 μB. That lies 130 meV per atom above the lowest state that a search of the orbitals finds, with both on a starting guess that a learned potential had relaxed and DFT hadn't."]}}